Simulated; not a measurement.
{"title": "Co-reactant's ligand exchange, on amorphous SiO₂ with 4.1 OH per nm²: first Si(OEt)₄ binds at O–H and loses OEt as EtOH; and in this step H₂O replaces the grafted group's OEt with OH, releasing EtOH", "sort": "co-reactant's ligand exchange", "process": "Steps of this sort occur in a co-reactant's half-cycle of atomic layer deposition. These molecules and this surface are one of many combinations that were calculated for comparison, and need not be a working process.", "equation": "O–Si(OEt)₃* + H₂O → O–Si(OH)(OEt)₂* + EtOH", "notation": "A star marks what is bound to the surface. The atoms before a grafted atom count the surface's hydrogens that its ligands have taken, and it may be bonded to more. OEt is ethoxo.", "surface": "amorphous SiO₂ with 4.1 OH per nm², carrying the product of O–H* + Si(OEt)₄ → O–Si(OEt)₃* + EtOH. Its Si atom is bonded to one O of the face's own", "molecules": ["Si(OEt)₄, tetraethoxysilane (TEOS)", "H₂O, water", "EtOH, ethanol"], "series": [{"series": "on several surfaces: first Si(OEt)₄ binds at X–H and loses OEt as EtOH; and in this step H₂O replaces the grafted group's OEt with OH, releasing EtOH", "what_changes": "the surface", "here": "amorphous SiO₂ with 4.1 OH per nm²"}, {"series": "on amorphous SiO₂ with 4.1 OH per nm²: first SiL₄ binds at O–H and loses L as HL; and in this step H₂O replaces the grafted group's L with OH, releasing HL", "what_changes": "the ligand L", "here": "OEt"}, {"series": "on amorphous SiO₂ with 4.1 OH per nm²: first a precursor of Si binds at O–H and loses OEt as EtOH; and in this step H₂O replaces the grafted group's OEt with OH, releasing EtOH", "what_changes": "the rest of the precursor", "here": "Si(OEt)₄"}, {"series": "on amorphous SiO₂ with 4.1 OH per nm²: H₂O replaces one OEt of grafted Si(OEt)₄", "what_changes": "the number of ligands lost to the surface before", "here": 1}], "method": {"slab": "The slab was cut from a glass that the learned potential PET-MAD-S 1.6 quenched from the melt, and that r²SCAN+rVV10 relaxed to zero stress. Its lower part is held, and the cut bonds there are capped with H or OH. That potential chose which silanols to condense, and annealed the top, and r²SCAN+rVV10 then chose among several forms. This is one patch of 1.5 nm² of one glass, whose sites differ from each other and from other patches'. It has strained small rings, and hollows about 5 Å deep. For this record DFT relaxed all but the 34 held atoms of the slab's 125 (Si₃₀C₆H₂₆O₆₃), in a periodic cell of 12.05 by 12.04 Å at 91° (1.45 nm²) that is 27.5 Å high.", "dft": "Plane-wave PAW DFT in our DFT code, with a cutoff of 540 eV (around which the plane waves fade out), the Γ point alone, Gaussian smearing of 0.01 eV and a dipole correction. Each gas is one molecule in a box, at the same cutoff. Structures were converged on r²SCAN+rVV10's own forces, to 0.03 eV/Å unless a doubt says otherwise, by our optimiser, in which a learned potential only chooses the next point. Each energy is then a single point with a search for lower electronic states, magnetic ones included. The values in HSE06-D3(BJ), rev-vdW-DF2, RPBE and ωB97M-V are such single points on r²SCAN+rVV10's structures, and not those methods' own minima or saddles. RPBE has no dispersion term, so can put a state that dispersion binds, as it does a large adsorbed molecule, far too high.", "search": "Paths were searched with the potential PET-MAD (PET-MAD-S 1.6, learned from r²SCAN without spin), with D3(BJ) added. From 6 choices of reacting atoms it relaxed 258 poses with the bonds half made, tried to climb from 33 of them to saddles, and drove the bonds from 20 other starts, and found 49 paths, repeats included. The choices were of these sorts: at the grafted Si, with the molecule's hydrogen going straight to the OEt; at the grafted Si, with the molecule's proton passed on by an OH bonded to one Si. A second learned potential made 176 further searches for saddles and relaxed 200 poses of the adsorbed gas. The path that is given began as the second potential's proposal. 8 of the lowest paths were then tried in DFT. The record gives one that runs downhill from the gas if there is one, and otherwise the lowest, preferring those without side reactions. Each saddle has a negative curvature in DFT, and was followed down on both sides. A lower path, or another reaction altogether, may exist. Any barrier between the gas and the path's start wasn't searched for in DFT.", "clusters": "A value “on a cluster” is the slab's in ωB97M-V, plus the named method's less ωB97M-V's on C2H14O6Si2, which is cut from each structure around the reacting atoms, with H on its 6 cut bonds. A gas is its own cluster. Those runs are our DFT code's, all-electron and scalar-relativistic, with the functionals in x2c-TZVPPall with added diffuse functions, and with no counterpoise correction. CCSD(T) is on restricted Hartree–Fock orbitals, with a frozen core and frozen natural orbitals, in x2c-TZVPPall, and MP2 adds the step to x2c-QZVPPall with diffuse functions, without extrapolating. Whatever the cluster leaves out, such as most of a molecule's binding by dispersion, stays the hybrid's. As a test of the cut, the change from r²SCAN+rVV10 to ωB97M-V in the barrier differs by 0.03 eV between cluster and slab, or 3% of that value.", "zero_point_terms": "They are harmonic, from the vibrations of 18 atoms at and around the reacting bonds, with all the others held. Each is for r²SCAN+rVV10's own states, and needn't suit a method whose value is between others.", "warnings": "The optimiser's points go through the program's interface for dynamics, which can warn of a trajectory's energy whenever the search jumps to an unrelated structure. A real change of electronic state at a given structure shows against its single point, and is then listed as a doubt."}, "known_errors": ["This sort of step missed our check against measurements. Against 4 measured apparent activation energies, of silanes with silica's OH and of water with Al–CH₃, with zero-point terms added, r²SCAN+rVV10 was off by 0.27 eV on average (31% of their mean size), and too low in 2. On the same structures the error was 0.26 eV (30%) in HSE06-D3(BJ), 0.28 eV (33%) in rev-vdW-DF2, 0.48 eV (56%) in RPBE. Of 5 differences over 0.3 eV between those cases, r²SCAN+rVV10 had the right sign in 3, and was off by 0.45 eV (55%) on average. One reference was measured in supercritical CO₂, and one is our slope through two measured rates. No barrier of a metal precursor, or on a nitride, was checked. As a rough test of energies, one molecule's ligand exchanges in r²SCAN+rVV10 released this share of a whole cycle's measured heat, which includes the film's condensation: 72% for Al₂O₃.", "In 97 random steps of this kind, searched with one potential, a second search with twice the tries found a path more than 0.1 eV lower, or one with no barrier, in 16, where barriers averaged 0.9 eV. Three slower ones hadn't ended, and neither search can find a mechanism that wasn't among its routes.", "On our structures, mostly of non-metals, VASP's single points repeated 133 of r²SCAN+rVV10's barriers to 0.008 eV on average (1% of their mean size), and 159 reaction energies to 0.012 eV (1%). A finer k-mesh moved such values by under 0.01 eV on average (under 1%), and by 0.17 eV at most.", "Energies are electronic ones, extrapolated to no smearing, with no zero-point, thermal or entropy terms and no spin–orbit coupling. They hold for this slab and coverage, and the slab's size wasn't varied for this case."], "doubts": ["Some of these results are doubtful; see the notes after them."], "reacting_bonds": {"site_and_mechanism": "at the grafted Si, with the molecule's proton passed on by an OH bonded to one Si", "bonds_to_form": ["Si101–O126", "H127–O99", "H100–O112"], "bonds_to_break": ["O126–H127", "O99–H100", "Si101–O112"]}, "outcome": "One saddle was found on the path.", "values": [{"quantity": "barrier", "definition": "The energy of the saddle less that of the adsorbed complex. The path itself starts 0.13 eV above the latter, and no barrier between those two was calculated.", "eV": {"r²SCAN+rVV10": 1.07, "CCSD(T) on a cluster": 1.29, "HSE06-D3(BJ)": 1.16, "rev-vdW-DF2": 1.06, "RPBE": 1.15, "ωB97M-V": 1.23}, "agreement": "The slab's 4 methods with dispersion span 0.17 eV, or 16% of r²SCAN+rVV10's value.", "zero_point_term_to_add_eV": {"r²SCAN+rVV10": -0.06}}, {"quantity": "saddle's energy from the gas", "definition": "The energy of the saddle less that of the reactants apart. It's negative where the saddle lies below the gas's level.", "eV": {"r²SCAN+rVV10": 0.54, "CCSD(T) on a cluster": 0.82, "HSE06-D3(BJ)": 0.69, "rev-vdW-DF2": 0.6, "RPBE": 1.11, "ωB97M-V": 0.76}, "agreement": "The slab's 4 methods with dispersion agree on the sign, and span 0.22 eV, or 41% of r²SCAN+rVV10's value. RPBE, without dispersion, has the same sign as r²SCAN+rVV10.", "zero_point_term_to_add_eV": {"r²SCAN+rVV10": 0.03}}, {"quantity": "reverse barrier", "definition": "The energy of the saddle less that of the path's end.", "eV": {"r²SCAN+rVV10": 0.59, "CCSD(T) on a cluster": 0.78, "HSE06-D3(BJ)": 0.72, "rev-vdW-DF2": 0.59, "RPBE": 1.13, "ωB97M-V": 0.75}, "agreement": "The slab's 4 methods with dispersion span 0.16 eV, or 27% of r²SCAN+rVV10's value.", "zero_point_term_to_add_eV": {"r²SCAN+rVV10": -0.08}}, {"quantity": "adsorption energy", "definition": "The energy of the adsorbed complex less that of the reactants apart. It's negative where the gas binds, before it reacts. Only places near the reacting sites were searched.", "eV": {"r²SCAN+rVV10": -0.53, "CCSD(T) on a cluster": -0.47, "HSE06-D3(BJ)": -0.47, "rev-vdW-DF2": -0.46, "RPBE": -0.04, "ωB97M-V": -0.47}, "agreement": "The slab's 4 methods with dispersion agree on the sign, and span 0.07 eV, or 13% of r²SCAN+rVV10's value. RPBE, without dispersion, has the same sign as r²SCAN+rVV10.", "zero_point_term_to_add_eV": {"r²SCAN+rVV10": 0.09}}, {"quantity": "reaction energy", "definition": "The energy of the products apart less that of the reactants apart. It's negative where the step releases energy. The surface after was relaxed from this path's end, and may not be in its lowest form.", "eV": {"r²SCAN+rVV10": 0.27, "CCSD(T) on a cluster": 0.33, "HSE06-D3(BJ)": 0.23, "rev-vdW-DF2": 0.25, "RPBE": -0.14, "ωB97M-V": 0.32}, "agreement": "The slab's 4 methods with dispersion agree on the sign, and span 0.09 eV, or 33% of r²SCAN+rVV10's value. RPBE, without dispersion, has the opposite sign to r²SCAN+rVV10.", "zero_point_term_to_add_eV": {"r²SCAN+rVV10": 0.05}}, {"quantity": "reaction energy to the lowest product found", "definition": "The same equation's energy, to the lowest product of a separate search over sites and conformers, which a learned potential proposed and DFT relaxed. No path to that product was calculated. This case's series take this value. Its route or site, before it relaxed: at the grafted Si, with the molecule's proton passed on by an OH bonded to one Si. In it O99 is bonded to H127 and Si79; Si101 is bonded to O120, O126, O92 and O104; O126 is bonded to H128 and Si101; H127 is bonded to O99.", "eV": {"r²SCAN+rVV10": 0.05, "HSE06-D3(BJ)": 0.09, "rev-vdW-DF2": 0.06, "RPBE": -0.33, "ωB97M-V": 0.12}, "agreement": "The slab's 4 methods with dispersion agree on the sign, and span 0.07 eV. RPBE, without dispersion, has the opposite sign to r²SCAN+rVV10."}, {"quantity": "reaction energy before anything leaves", "definition": "The energy of the path's end less that of the reactants apart.", "eV": {"r²SCAN+rVV10": -0.06, "CCSD(T) on a cluster": 0.03, "HSE06-D3(BJ)": -0.03, "rev-vdW-DF2": 0.0, "RPBE": -0.02, "ωB97M-V": 0.01}, "agreement": "The slab's 4 methods with dispersion lie on both sides of zero, and span 0.07 eV. CCSD(T) on a cluster has the opposite sign to r²SCAN+rVV10.", "zero_point_term_to_add_eV": {"r²SCAN+rVV10": 0.1}}, {"quantity": "desorption energy of what leaves", "definition": "The energy of the products apart less that of the path's end. It includes the surface's relaxation afterwards, and no barrier to it was searched for.", "eV": {"r²SCAN+rVV10": 0.32, "CCSD(T) on a cluster": 0.3, "HSE06-D3(BJ)": 0.26, "rev-vdW-DF2": 0.25, "RPBE": -0.12, "ωB97M-V": 0.31}, "agreement": "The slab's 4 methods with dispersion agree on the sign, and span 0.07 eV, or 22% of r²SCAN+rVV10's value. RPBE, without dispersion, has the opposite sign to r²SCAN+rVV10.", "zero_point_term_to_add_eV": {"r²SCAN+rVV10": -0.05}}], "rate_constants": {"about": "log₁₀ of rates in s⁻¹ over one saddle at one site, by harmonic transition-state theory. Each takes its method's energies, and r²SCAN+rVV10's quantum vibrations of the atoms that the zero-point terms cover, with those under 50 cm⁻¹ raised to that. The spread is that of the methods with dispersion. It isn't the whole error, since tunnelling, other paths, anharmonic motion and the other atoms' entropy are left out. None is given where a barrier is too low for the theory, or from a molecule that the method binds by under 3kT. They haven't been checked against measurements, and aren't rates of growth or etching.", "tables": [{"of": "From the gas over the saddle. It's for a free site and an ideal gas at 1 Torr, and holds while adsorbed molecules mostly desorb again. None is given where they would mostly fill the site.", "rates": [{"celsius": 100, "log10_per_second": {"r²SCAN+rVV10": -5.8, "CCSD(T) on a cluster": -9.5, "HSE06-D3(BJ)": -7.8, "rev-vdW-DF2": -6.5, "RPBE": -13.5, "ωB97M-V": -8.7}, "spread_in_decades": 3.7}, {"celsius": 200, "log10_per_second": {"r²SCAN+rVV10": -4.3, "CCSD(T) on a cluster": -7.3, "HSE06-D3(BJ)": -5.9, "rev-vdW-DF2": -4.9, "RPBE": -10.4, "ωB97M-V": -6.7}, "spread_in_decades": 3.0}, {"celsius": 300, "log10_per_second": {"r²SCAN+rVV10": -3.4, "CCSD(T) on a cluster": -5.8, "HSE06-D3(BJ)": -4.7, "rev-vdW-DF2": -3.9, "RPBE": -8.4, "ωB97M-V": -5.3}, "spread_in_decades": 2.4}, {"celsius": 400, "log10_per_second": {"r²SCAN+rVV10": -2.7, "CCSD(T) on a cluster": -4.8, "HSE06-D3(BJ)": -3.8, "rev-vdW-DF2": -3.1, "RPBE": -7.0, "ωB97M-V": -4.4}, "spread_in_decades": 2.1}]}, {"of": "From the adsorbed complex over the saddle. The molecule can desorb instead, so this doesn't rank gases by how readily they react.", "rates": [{"celsius": 100, "log10_per_second": {"r²SCAN+rVV10": -1.8, "CCSD(T) on a cluster": -4.7, "HSE06-D3(BJ)": -3.1, "rev-vdW-DF2": -1.6, "RPBE": null, "ωB97M-V": -4.0}, "spread_in_decades": 3.1}, {"celsius": 200, "log10_per_second": {"r²SCAN+rVV10": 0.9, "CCSD(T) on a cluster": -1.4, "HSE06-D3(BJ)": -0.1, "rev-vdW-DF2": 1.1, "RPBE": null, "ωB97M-V": -0.8}, "spread_in_decades": 2.5}, {"celsius": 300, "log10_per_second": {"r²SCAN+rVV10": 2.7, "CCSD(T) on a cluster": 0.8, "HSE06-D3(BJ)": 1.9, "rev-vdW-DF2": 2.8, "RPBE": null, "ωB97M-V": 1.3}, "spread_in_decades": 2.0}, {"celsius": 400, "log10_per_second": {"r²SCAN+rVV10": 3.9, "CCSD(T) on a cluster": 2.3, "HSE06-D3(BJ)": 3.2, "rev-vdW-DF2": 4.0, "RPBE": null, "ωB97M-V": 2.7}, "spread_in_decades": 1.7}]}, {"of": "Backwards from the path's end over the saddle. The molecule can desorb instead, so this doesn't rank gases by how readily they react.", "rates": [{"celsius": 100, "log10_per_second": {"r²SCAN+rVV10": 4.3, "CCSD(T) on a cluster": 1.7, "HSE06-D3(BJ)": 2.6, "rev-vdW-DF2": 4.3, "RPBE": null, "ωB97M-V": 2.2}, "spread_in_decades": 2.6}, {"celsius": 200, "log10_per_second": {"r²SCAN+rVV10": 5.7, "CCSD(T) on a cluster": 3.7, "HSE06-D3(BJ)": 4.3, "rev-vdW-DF2": 5.7, "RPBE": null, "ωB97M-V": 4.0}, "spread_in_decades": 2.0}, {"celsius": 300, "log10_per_second": {"r²SCAN+rVV10": 6.6, "CCSD(T) on a cluster": 4.9, "HSE06-D3(BJ)": 5.4, "rev-vdW-DF2": 6.6, "RPBE": null, "ωB97M-V": 5.2}, "spread_in_decades": 1.7}, {"celsius": 400, "log10_per_second": {"r²SCAN+rVV10": 7.2, "CCSD(T) on a cluster": 5.8, "HSE06-D3(BJ)": 6.2, "rev-vdW-DF2": 7.2, "RPBE": null, "ωB97M-V": 6.0}, "spread_in_decades": 1.4}]}]}, "notes": ["Where two minima follow each other on the path, the saddle between them wasn't located. They can differ in conformation or in bonding."], "states": {"about": "All of these are r²SCAN+rVV10's, unless a key names another method. An atom's number is its place in the cell, and a bonded neighbour is any atom within about 1.3 times the sum of the covalent radii, which at a saddle can be a mere contact. Energies count from the surface before the step, with any arriving gas far away. An imaginary wavenumber is from DFT's curvature along a direction that the optimiser's model gave, so its size is a lower limit. Stiff vibrations are the harmonic ones above 1300 cm⁻¹, of the atoms around the reacting bonds alone. A slab's gap and edges are those of the whole thin slab at its k-points, surface states and underside included, so they aren't the material's own. Where a molecule has no bound empty level, its LUMO is a state of its box. The dipole is the whole cell's, and is positive where its positive end is on top.", "in_order": [{"state": "the surface before the step", "is": "a minimum", "lengths_Å": {"H100–O112": 1.75, "O99–H100": 0.98, "Si101–O112": 1.64}, "bonded_neighbours_Å": {"O99": "H100 0.98, Si79 1.62", "H100": "O99 0.98", "Si101": "O120 1.62, O104 1.62, O92 1.62, O112 1.64", "O112": "C111 1.45, Si101 1.64"}, "bader_charges_e": {"O99": -1.5, "H100": 0.67, "Si101": 3.33, "O112": -1.41}, "gap_eV": {"r²SCAN+rVV10": 5.57, "HSE06-D3(BJ)": 6.66}, "band_edges_from_the_vacuum_eV": {"r²SCAN+rVV10": {"highest_filled": -7.16, "lowest_empty": -1.58}, "HSE06-D3(BJ)": {"highest_filled": -8.01, "lowest_empty": -1.35}}, "dipole_e_Å": -0.22}, {"state": "the arriving gas", "is": "a molecule of H₂O", "lengths_Å": {"O126–H127": 0.96}, "stiff_vibrations_per_cm": [1642, 3811, 3913], "bonded_neighbours_Å": {"O126": "H127 0.96, H128 0.96", "H127": "O126 0.96"}, "bader_charges_e": {"O126": -1.13, "H127": 0.57}, "homo_lumo_gap_eV": {"r²SCAN+rVV10": 7.22, "HSE06-D3(BJ)": 7.97}}, {"state": "the adsorbed complex", "is": "a minimum off the path, the lowest that was found with the gas whole, which may lie at another site", "energy_eV": -0.53, "lengths_Å": {"O126–H127": 0.96, "O126–H91": 1.71, "H128–O70": 2.18}, "bonded_neighbours_Å": {"O70": "Si79 1.62, Si72 1.65", "H91": "O90 0.99", "O126": "H127 0.96, H128 0.97", "H127": "O126 0.96", "H128": "O126 0.97"}, "bader_charges_e": {"O70": -1.68, "H91": 0.67, "O126": -1.17, "H127": 0.59, "H128": 0.6, "sum over the atoms from the gas": 0.02}, "gap_eV": {"r²SCAN+rVV10": 5.73, "HSE06-D3(BJ)": 6.81}, "dipole_e_Å": -0.13}, {"state": "the path's start", "is": "a minimum", "energy_eV": -0.4, "lengths_Å": {"Si101–O126": 4.63, "H127–O99": 1.86, "H100–O112": 1.82, "O126–H127": 0.97, "O99–H100": 0.97, "Si101–O112": 1.64}}, {"state": "intermediate 1", "is": "a minimum", "energy_eV": 0.5, "lengths_Å": {"Si101–O126": 1.99, "H127–O99": 1.74, "H100–O112": 1.61, "O126–H127": 0.98, "O99–H100": 1.0, "Si101–O112": 1.72}}, {"state": "the saddle", "is": "a saddle", "energy_eV": 0.54, "lengths_Å": {"Si101–O126": 1.83, "H127–O99": 1.51, "H100–O112": 1.27, "O126–H127": 1.02, "O99–H100": 1.15, "Si101–O112": 1.81}, "angles_deg": {"H127–O126–Si101": 115, "O112–Si101–O126": 81, "O126–H127–O99": 153, "H100–O99–H127": 79, "O99–H100–O112": 160, "Si101–O112–H100": 109}, "imaginary_wavenumber_per_cm": 420, "bonded_neighbours_Å": {"O99": "H100 1.15, Si79 1.59", "H100": "O99 1.15", "Si101": "O120 1.63, O104 1.65, O92 1.71, O112 1.81, O126 1.83", "O112": "C111 1.44, Si101 1.81", "O126": "H128 0.99, H127 1.02, Si101 1.83", "H127": "O126 1.02"}, "bader_charges_e": {"O99": -1.53, "H100": 0.65, "Si101": 3.33, "O112": -1.32, "O126": -1.39, "H127": 0.67}, "gap_eV": {"r²SCAN+rVV10": 5.16, "HSE06-D3(BJ)": 6.19}, "dipole_e_Å": -0.11}, {"state": "the path's end", "is": "a minimum", "energy_eV": -0.06, "lengths_Å": {"Si101–O126": 1.65, "H127–O99": 0.99, "H100–O112": 0.97, "O126–H127": 1.64, "O99–H100": 1.92, "Si101–O112": 3.17}, "bonded_neighbours_Å": {"O99": "H127 0.99, Si79 1.60", "H100": "O112 0.97", "Si101": "O104 1.61, O120 1.61, O92 1.64, O126 1.65", "O112": "H100 0.97, C111 1.42", "O126": "H128 0.97, Si101 1.65", "H127": "O99 0.99"}, "bader_charges_e": {"O99": -1.51, "H100": 0.59, "Si101": 3.34, "O112": -1.16, "O126": -1.46, "H127": 0.67}, "gap_eV": {"r²SCAN+rVV10": 4.56, "HSE06-D3(BJ)": 5.68}, "dipole_e_Å": -0.35}, {"state": "the surface after the step", "is": "a minimum", "lengths_Å": {"Si101–O126": 1.64, "H127–O99": 0.98, "O126–H127": 1.71}, "stiff_vibrations_per_cm": [3427, 3616], "bonded_neighbours_Å": {"O99": "H127 0.98, Si79 1.59", "Si101": "O120 1.61, O104 1.62, O92 1.63, O126 1.64", "O126": "H128 0.97, Si101 1.64", "H127": "O99 0.98"}, "bader_charges_e": {"O99": -1.51, "Si101": 3.34, "O126": -1.47, "H127": 0.66}, "gap_eV": {"r²SCAN+rVV10": 5.52, "HSE06-D3(BJ)": 6.58}, "band_edges_from_the_vacuum_eV": {"r²SCAN+rVV10": {"highest_filled": -7.29, "lowest_empty": -1.77}, "HSE06-D3(BJ)": {"highest_filled": -8.13, "lowest_empty": -1.55}}, "dipole_e_Å": -0.39}, {"state": "the leaving gas", "is": "a molecule of C₂H₆O", "lengths_Å": {"H100–O112": 0.96}, "bonded_neighbours_Å": {"H100": "O112 0.96", "O112": "H100 0.96, C111 1.43"}, "bader_charges_e": {"H100": 0.56, "O112": -1.11}, "homo_lumo_gap_eV": {"r²SCAN+rVV10": 6.35, "HSE06-D3(BJ)": 6.97}}]}, "structures": {"about": "Positions in Å of the reacting groups and the atoms that hold them, with the vacuum along +z. The slab is periodic in its plane, so two bonded atoms may be printed a cell apart. The minima and saddles are r²SCAN+rVV10's.", "the path's start": "Si79 11.22 6.51 14.87; O92 11.21 1.00 15.80; O99 11.23 5.22 15.86; H100 11.88 4.50 15.91; Si101 12.60 1.50 16.46; O104 13.75 1.32 15.33; C110 13.88 4.75 17.95; C111 12.85 3.66 18.15; O112 12.48 3.08 16.88; H113 14.79 4.36 17.49; H114 13.48 5.55 17.32; H115 14.14 5.18 18.92; H116 13.24 2.87 18.80; H117 11.94 4.05 18.61; O120 12.88 0.68 17.83; O126 9.36 4.52 17.80; H127 10.15 4.60 17.24; H128 9.07 3.60 17.71", "the saddle": "Si79 11.26 6.53 14.94; O92 11.09 0.90 15.85; O99 11.38 5.32 15.97; H100 12.18 4.67 16.46; Si101 12.02 2.15 16.55; O104 13.11 2.14 15.31; C110 13.48 5.43 18.64; C111 12.67 4.16 18.51; O112 12.70 3.73 17.14; H113 14.51 5.25 18.33; H114 13.07 6.23 18.03; H115 13.49 5.76 19.68; H116 13.07 3.36 19.12; H117 11.63 4.33 18.81; O120 12.34 1.43 17.98; O126 10.47 3.12 16.59; H127 10.57 4.10 16.32; H128 9.56 2.77 16.39", "the path's end": "Si79 11.28 6.55 14.92; O92 11.17 0.66 15.76; O99 11.72 5.44 15.99; H100 12.86 4.95 17.45; Si101 11.95 1.88 16.53; O104 13.12 2.31 15.52; C110 12.57 5.80 19.87; C111 12.56 4.40 19.30; O112 13.26 4.32 18.06; H113 13.59 6.15 20.01; H114 12.06 6.50 19.19; H115 12.05 5.84 20.83; H116 13.05 3.70 19.97; H117 11.53 4.05 19.16; O120 12.38 1.33 17.98; O126 10.84 3.09 16.69; H127 11.26 4.57 16.13; H128 9.90 2.84 16.68"}, "notes_on_the_results": {"doubts": ["Intermediate 1 lies 0.90 eV above the path's start. No path up to it was converged, so a higher saddle may lie there.", "Another proposed path, which might be lower, came to nothing in DFT. The path has a hump, at which no saddle was found."]}, "run_times": ["search for the lowest product with the learned potential PET-MAD and D3(BJ), 2 runs (128 to 134 atoms): 847 to 1,003 s each on 16 vCPUs (AMD EPYC).", "first guesses at the step's saddles with the learned potential PET-MAD and D3(BJ), 2 runs (128 to 134 atoms): 344 to 379 s each on 16 vCPUs (Intel Xeon).", "relaxations with a learned potential, and not DFT, 3 runs (119 to 128 atoms): 43 to 62 s each on one shared H100.", "checks of the proposed structures with the learned potential PET-MAD and D3(BJ), 3 runs (128 to 134 atoms): 76 to 934 s each on 8 vCPUs (AMD EPYC).", "r²SCAN+rVV10 relaxation in our DFT code, with the learned potential PET-MAD choosing the steps, 16 runs (101 to 128 atoms): 30 to 134 s each on 16 vCPUs (AMD EPYC, Intel Xeon).", "r²SCAN+rVV10 single point in our DFT code, with a search for lower electronic states, 20 runs (101 to 128 atoms): 40 to 92 s each on 16 vCPUs (AMD EPYC, Intel Xeon).", "r²SCAN+rVV10 relaxation of a molecule in our DFT code, with the learned potential PET-MAD choosing the steps (33 atoms): 28 s on 16 vCPUs (AMD EPYC).", "r²SCAN+rVV10 single point of a molecule in our DFT code, with a search for lower electronic states (33 atoms): 28 s on 16 vCPUs (AMD EPYC).", "search for the step's paths with the learned potential PET-MAD and D3(BJ) (128 atoms): 6,608 s on 16 vCPUs (Intel Xeon).", "searches for saddles and their ends with a learned potential, and not DFT, 3 runs (128 atoms): 35 to 463 s each on one shared H100.", "turning groups about their bonds, with no energies: 4 s on 4 vCPUs (AMD EPYC).", "r²SCAN+rVV10 relaxation of a molecule in our DFT code, with the learned potential PET-MAD choosing the steps, 3 runs (3 to 9 atoms): 12 to 28 s each on 8 vCPUs (AMD EPYC, Intel Xeon).", "r²SCAN+rVV10 single point of a molecule in our DFT code, with a search for lower electronic states, 3 runs (3 to 9 atoms): 15 to 34 s each on 8 vCPUs (AMD EPYC).", "r²SCAN+rVV10 search for saddles and their ends in our DFT code, with the learned potential PET-MAD choosing the steps (128 atoms): 5,522 s on 16 vCPUs (AMD EPYC).", "rev-vdW-DF2 single point in our DFT code, with a search for lower electronic states, 2 runs (119 to 125 atoms): 38 to 43 s each on 16 vCPUs (AMD EPYC).", "RPBE single point in our DFT code, with a search for lower electronic states, 2 runs (119 to 125 atoms): 34 to 35 s each on 16 vCPUs (AMD EPYC).", "HSE06-D3(BJ) single point in our DFT code, with a search for lower electronic states, 2 runs (119 to 125 atoms): 12 to 17 s each on one H200.", "ωB97M-V single point in our DFT code, with a search for lower electronic states, 2 runs (119 to 125 atoms): 23 to 30 s each on one H200.", "rev-vdW-DF2 single point of a molecule in our DFT code, with a search for lower electronic states, 2 runs (3 to 9 atoms): 11 to 21 s each on 8 vCPUs (AMD EPYC).", "RPBE single point of a molecule in our DFT code, with a search for lower electronic states, 2 runs (3 to 9 atoms): 6 to 12 s each on 8 vCPUs (AMD EPYC, Intel Xeon).", "HSE06-D3(BJ) single point of a molecule in our DFT code, with a search for lower electronic states, 2 runs (3 to 9 atoms): 12 to 31 s each on 8 vCPUs (AMD EPYC).", "ωB97M-V single point of a molecule in our DFT code, with a search for lower electronic states, 2 runs (3 to 9 atoms): 34 to 65 s each on 8 vCPUs (AMD EPYC).", "rev-vdW-DF2 single points on 4 structures in our DFT code, with a search for lower electronic states (128 atoms): 182 s on 16 vCPUs (AMD EPYC).", "RPBE single points on 4 structures in our DFT code, with a search for lower electronic states (128 atoms): 120 s on 16 vCPUs (AMD EPYC).", "HSE06-D3(BJ) single points on 4 structures in our DFT code, with a search for lower electronic states (128 atoms): 75 s on one H200.", "ωB97M-V single points on 4 structures in our DFT code, with a search for lower electronic states (128 atoms): 96 s on one H200.", "r²SCAN+rVV10 force constants by finite differences in our DFT code, 5 runs (119 to 128 atoms): 538 to 3,106 s each on 16 vCPUs (AMD EPYC, Intel Xeon).", "r²SCAN+rVV10 force constants by finite differences in our DFT code, 2 runs (3 to 9 atoms): 35 to 259 s each on 8 vCPUs (AMD EPYC).", "single points of a molecule or a capped cluster in HSE06-D3(BJ), ωB97M-V, r²SCAN+rVV10, in a triple-zeta basis, in our DFT code, 7 runs (3 to 24 atoms): 4 to 28 s each on 8 vCPUs (AMD EPYC).", "CCSD(T) of a molecule or a capped cluster in a triple-zeta basis, with MP2 in a quadruple-zeta one, in our DFT code, 2 runs (15 to 21 atoms): 52 to 152 s each on 16 vCPUs (AMD EPYC).", "CCSD(T) of a molecule or a capped cluster in a triple-zeta basis, with MP2 in a quadruple-zeta one, in our DFT code, 2 runs (3 to 9 atoms): 4 to 12 s each on 8 vCPUs (AMD EPYC).", "CCSD(T) of a molecule or a capped cluster in a triple-zeta basis, with MP2 in a quadruple-zeta one, in our DFT code, 3 runs (24 atoms): 51 to 82 s each on 32 vCPUs (AMD EPYC)."]}